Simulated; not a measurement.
{"formula": "CuSn", "space_group": "Pnma", "property": "relaxed structure and formation energy", "method": {"name": "r²SCAN", "program": "dft", "known_error": "On alloys and other crystals with few anions or none in our tests, it missed measured formation enthalpies by 0.05 eV per atom and volumes by 1.5% on average. Its competing phases and elements may have used any of our builds. Put on one zero, their energies agreed within 0.13 meV per atom in nine of ten, but about one magnetic run in fifty ended in another state."}, "notes": ["A learned potential took the relaxation's first steps, and DFT finished it. No distortion of lower symmetry was looked for, except any that an order of spins or orbitals brings, so the crystal may be unstable against one.", "The values with spin–orbit coupling rest on a further run, with no atom moved. All the others leave it out.", "The hull is built from a list of measured and predicted phases of these elements, in the same method. Most of those were relaxed by a learned potential and then loosely by DFT, which in a few left the potential's cell as it was.", "In our tests the cohesive energies of 22 transition metals missed by 0.4 eV per atom on average, and a compound carries its elements' errors in proportion.", "The states at the Fermi level are averaged over about 0.1 eV.", "The formation energy is relative to fcc Cu and grey Sn.", "r²SCAN puts grey tin, the reference for Sn, about 0.1 eV per atom too far below white tin, the metal (against the real difference in Mehl et al., arXiv:2010.07168). So a metal's formation energy can be about 0.1 eV too high for each Sn atom, as our fit to measured intermetallics also finds, with a wide scatter. That changes its energy above the hull only where elemental Sn is a competing phase."], "values": {"formation_energy_eV_per_atom": 0.113, "energy_above_hull_meV_per_atom": 113, "cohesive_energy_eV_per_atom": 3.46, "band_gap_eV": 0.0, "states_at_fermi_level_per_eV_per_atom": 0.3, "unenhanced_sommerfeld_coefficient_mJ_per_K2_per_mol_of_atoms": 0.71, "density_g_per_cm3": 8.13, "volume_Å3_per_atom": 18.62, "magnetic_order": "none", "formation_energy_with_spin_orbit_eV_per_atom": 0.116, "band_gap_with_spin_orbit_eV": 0.0, "states_at_fermi_level_with_spin_orbit_per_eV_per_atom": 0.3, "dimensions_of_bonding": 3, "is_polar": false, "nearest_neighbours_Å": {"Cu–Cu": 2.49, "Cu–Sn": 2.69}, "neighbours": {"Cu": "2 Cu at 2.49 Å and 7 Sn (5 at 2.69 to 2.75 and 2 at 3.22 Å)", "Sn": "7 Cu (5 at 2.69 to 2.75 and 2 at 3.22 Å) and 2 Sn at 3.23 Å"}, "lowest_mixture_of_other_formulas": [{"formula": "Cu", "share_of_atoms": 0.5}, {"formula": "Sn", "share_of_atoms": 0.5}], "energy_above_that_mixture_meV_per_atom": 113}, "measured": ["Measured on CuSn (P63/mmc): volume 19.33 Å³/atom (diffraction)."], "structure": {"cell": {"a": 6.883, "b": 4.306, "c": 5.025}, "sites": [["Cu", "4c", 0.0004, 0.25, 0.1236], ["Sn", "4c", 0.1523, 0.25, 0.6183]], "relaxed_in": "r²SCAN", "before_relaxation": {"source": "a calculated one from the Alexandria database", "space_group": "Pnma", "cell": {"a": 6.827, "b": 4.267, "c": 5.196}, "sites": [["Cu", "4c", 0.0228, 0.25, 0.1284], ["Sn", "4c", 0.1623, 0.25, 0.62]]}}, "notes_on_the_results": {"notes": ["Another structure of this formula, one from the Materials Project in space group P6_3/mmc, lies 101 meV per atom below the crystal. That structure has a formation energy of 0.011 eV per atom and 18.6 Å³ per atom, and is listed with 4 atoms in its primitive cell. On its own mesh of k-points, that structure's gap is zero in r²SCAN. The Materials Project or the COD lists a sample in that space group.", "No lower state came from starting with parallel spins."]}, "run_times": {"relaxation_and_ground_state": ["The learned potential PET-MAD, first guess at the structure, which DFT may not use (8 atoms): 15 s on 4 vCPUs (AMD EPYC).", "r²SCAN single point, 5 runs (8 atoms): from 12 s (224 k-points, light settings) to 25 s (224 k-points, spin-polarised, light settings) on 4 vCPUs (Intel Xeon), summing to 86 s.", "r²SCAN relaxation (8 atoms, 280 k-points, 7 steps): 14 s on 16 vCPUs (Intel Xeon).", "r²SCAN single point with band energies (8 atoms, 320 k-points, bands at 270 k-points): 13 s on 16 vCPUs (Intel Xeon).", "r²SCAN single point with density of states (8 atoms, 180 k-points, 1,440-point k-mesh for the density of states): 9 s on 16 vCPUs (Intel Xeon).", "r²SCAN+SOC single point with density of states (8 atoms, 180 k-points, 1,440-point k-mesh for the density of states): 44 s on 16 vCPUs (Intel Xeon).", "Together these used 28 vCPU-minutes."]}}